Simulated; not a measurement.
{"material": "Co₃Sn₂ with Zn on 3 of 8 Sn sites", "family": "alloyed compounds of solder joints and wire bonds", "design": {"compound": "Co3Sn2", "pad_additive": "none", "pad_percent": 50, "solder_additive": "Zn", "solder_percent": 40}, "formula": "Co12Sn5Zn3", "started_from": "a structure of the plain compound from a list of calculated crystals, which a learned potential may have relaxed", "space_group_of_that_start": "Pnma", "method": "r²SCAN, at 0 K, with the cell and atoms relaxed and without spin–orbit coupling", "check_against_measurements": {"summary": "For plain compounds the change of volume passed its check against diffraction, where differences between two missed by 1.6 percentage points (root mean square, 106 crystals), or 2.1 for those of Fe and Co (19). So did an additive's effect on it in alloys without Fe or Co, missing by 0.8 in 10 series. The heat was compared with calorimetry on 52 crystals, and on 11 additions, whose effects it missed by 3.7 kJ for each mole of atoms, against a bar of 2.5, and the energy above rivals is unchecked.", "properties": {"change of volume": {"bar": "missed, with an error in an additive's effect of 1.01 percentage points in alloys with Fe or Co, the only ones that missed, against a bar of 1 and 1.7 for predicting no change", "least_change_taken_as_resolved": "2.2 percentage points"}, "heat of reaction": {"bar": "missed, with an error in a change of 11 kJ for each mole of atoms, against a bar of 8 and 27 for predicting no change", "least_change_taken_as_resolved": "11.1 kJ/mol of atoms"}}}, "warnings": "The compound is in the lowest of the ordered structures that were tried, which isn't always the one that is known, and it may form only when hot or under pressure. Most measured compounds of Cu, Ni, Fe and Co give out more heat than is calculated, so a positive heat needn't mean that one doesn't form. The rivals are the elements and a list of binary compounds, calculated in the same way, with no solid solutions or ternary compounds. Phonons aren't tested.", "volume_change_on_forming_from_the_solid_elements_percent": -6.11, "heat_of_formation_kJ_per_mole_of_atoms": 7.22, "energy_above_its_rivals_kJ_per_mole_of_atoms": 9.0, "rivals_lowest_mixture_by_shares_of_the_atoms": {"Co": 0.323, "Co2Zn11": 0.177, "CoSn": 0.5}, "largest_move_of_an_atom_on_relaxing_angstrom": 0.19, "largest_strain_of_the_cells_shape_percent": 2.3, "passes_the_test_of_stability": false, "test_of_stability": "On relaxing, no atom moves by over 0.6 Å and the cell's shape strains by at most 12%. The crystal also lies at most 5 kJ for each mole of atoms above its rivals, or, if the compound without additives already lies above its own rivals, at most 5 kJ more than that.", "volume_cubic_angstrom_per_atom": 14.488, "density_g_per_cm3": 8.579, "structure_before_relaxing": {"cell_angstrom": [[6.7819, 0.0, 0.0], [0.0, 5.0767, 0.0], [0.0, 0.0, 7.9089]], "symbols": ["Co", "Co", "Co", "Co", "Co", "Co", "Co", "Co", "Co", "Co", "Co", "Co", "Sn", "Sn", "Sn", "Sn", "Sn", "Zn", "Zn", "Zn"], "fractional_positions": [[0.58347, 0.0, 0.37416], [0.08347, 0.0, 0.12584], [0.41653, 0.5, 0.62584], [0.91653, 0.5, 0.87416], [0.26603, 0.75884, 0.37742], [0.76603, 0.24116, 0.12258], [0.73397, 0.25884, 0.62258], [0.23397, 0.74116, 0.87742], [0.73397, 0.74116, 0.62258], [0.23397, 0.25884, 0.87742], [0.26603, 0.24116, 0.37742], [0.76603, 0.75884, 0.12258], [0.89906, 0.0, 0.85225], [0.39906, 0.0, 0.64775], [0.10094, 0.5, 0.14775], [0.60094, 0.5, 0.35225], [0.93849, 0.0, 0.40776], [0.43849, 0.0, 0.09224], [0.06151, 0.5, 0.59224], [0.56151, 0.5, 0.90776]]}, "structure_after_relaxing": {"cell_angstrom": [[7.082, -0.0, -0.0185], [-0.0, 5.0952, 0.0], [-0.0221, 0.0, 8.03]], "symbols": ["Co", "Co", "Co", "Co", "Co", "Co", "Co", "Co", "Co", "Co", "Co", "Co", "Sn", "Sn", "Sn", "Sn", "Sn", "Zn", "Zn", "Zn"], "fractional_positions": [[0.59393, 0.0, 0.36809], [0.10823, 0.0, 0.11541], [0.40108, 0.5, 0.6339], [0.89965, 0.5, 0.87167], [0.27573, 0.75773, 0.38085], [0.77082, 0.23838, 0.12172], [0.72437, 0.27206, 0.62338], [0.22594, 0.7361, 0.87612], [0.72437, 0.72794, 0.62338], [0.22594, 0.2639, 0.87612], [0.27573, 0.24227, 0.38085], [0.77082, 0.76162, 0.12172], [0.88731, 0.0, 0.8516], [0.40288, 0.0, 0.654], [0.10377, 0.5, 0.15026], [0.59657, 0.5, 0.34438], [0.95042, 0.0, 0.41462], [0.4533, 0.0, 0.08466], [0.05555, 0.5, 0.5944], [0.55354, 0.5, 0.91288]]}, "additives_sites": "One ordered arrangement, the lowest that the learned potential PET-MAD found on relaxing candidates. It also gave the starting volume.", "moments_from_a_parallel_start_bohr_magnetons": [1.49, 1.6, 1.63, 1.64, 1.7, 1.63, 1.7, 1.76, 1.7, 1.76, 1.7, 1.63, -0.05, -0.05, -0.06, -0.06, -0.04, -0.04, -0.04, -0.04], "unused_percentage": "Where the design's additive is \"none\", nothing is added, and the percentage beside it has no effect.", "run_times": ["search of arrangements with the learned potential PET-MAD (20 atoms): 80 s on 16 vCPUs (AMD EPYC).", "r²SCAN relaxation of the cell (20 atoms): 3,055 s on 16 vCPUs (AMD EPYC).", "r²SCAN relaxation of the cell (20 atoms): 4,912 s on 60 vCPUs (Intel Xeon)."]}